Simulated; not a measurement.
{"formula": "In4SbAs3", "space_group": "P-43m", "property": "dilute substitutional solute", "of": {"solute": "Si"}, "method": {"name": "r²SCAN+rVV10 supercell, relaxed in a fixed cell and corrected for its strain", "program": "dft", "known_error": "In pure non-magnetic metals, plain r²SCAN missed 22 measured heats of solution by 0.13 eV on average and up to 0.5, 32 changes of volume by 0.6 Å³ and up to 3.8, with transition metals' the worst, and 18 bindings with a vacancy by 0.07 eV and up to 0.2, and all three heats at saturation were 0.3 to 0.7 eV too high; no compound was checked."}, "notes": ["One atom of Si took the place of one of Sb or As or In in a supercell of 48 atoms that repeats every 10.7 Å, and the atoms were relaxed in the fixed cell. Each of three unlike sites was calculated.", "No site between the atoms was calculated. Each relaxation kept its starting symmetry, so a lower form with less would have been missed. Zero-point motion and the entropy of vibrations are left out.", "The values leave out spin–orbit coupling."], "caution": "Some of these results are doubtful; see the notes after them.", "values": {"heat_of_solution_from_its_element_eV": null, "heat_of_solution_at_saturation_eV": null, "change_of_volume_Å3_per_solute_atom": null}, "structure": {"cell": {"a": 6.195}, "sites": [["In", "4e", 0.2582, 0.2582, 0.2582], ["Sb", "1a", 0, 0, 0], ["As", "3c", 0, 0.5, 0.5]], "relaxed_in": "r²SCAN+rVV10", "starting_structure": "an ordered model of a disordered alloy, made by putting other elements into a structure from the Materials Project or the Crystallography Open Database and relaxing it with the learned potential PET-OMat"}, "ground_state": {"method": "r²SCAN+rVV10", "program": "dft", "energy_above_hull_meV_per_atom": 18, "magnetic_order": "none"}, "notes_on_the_results": {"notes": ["With the Si on In, a check fails. The electrons or holes that it frees crowd the bands of so small a supercell, which can make its energy far too high. So the numbers below are only as calculated, and none counts as a value.", "Its heat of solution on Sb is 0.83 eV, counted from Si (space group Fd-3m). That is for the growth of the host that favours the solute most, with a chemical potential, counted from the element at 0 K, of −0.40 eV for Sb, in equilibrium with elemental In and solid InAs from the Materials Project. It would be 0.91 eV on As and 1.03 eV on In, in the growth that favours each. So those differences aren't site preferences. In a growth in which the host is poorest in Sb, the Si prefers the site of Sb to that of As by 0.08 eV. In a growth in which the host is poorest in As, the Si prefers the site of Sb to that of As by 0.08 eV. In a growth in which the host is poorest in In, the Si prefers the site of In to that of Sb by 0.20 eV. None of the compounds of Si that were calculated would form first in that growth, so the heat at saturation is the same. The higher that is, the less dissolves.", "Relaxing moves the nearest atoms: 4 In by 0.21 Å inwards on average. By the cell's stress and the host's bulk modulus, each atom of Si would shrink the crystal by 14.8 Å³, or 50% of a mean atom's volume. For the fixed cell's strain, 0.02 eV has been taken off its energy there. No moment was put on the solute.", "Only the neutral solute was calculated. The host's bands only touch or overlap slightly, so the real crystal may have a gap, and a charged solute may then cost less.", "The remaining notes are on the crystal's structure and ground state.", "The ground state's bands, in r²SCAN+rVV10, touch or overlap only slightly, and that functional can close a real gap."]}, "run_times": {"this_property": ["Choice of a supercell: 2 s on 16 vCPUs (Intel Xeon).", "r²SCAN+rVV10 single point, 3 runs (8 atoms, 882 k-points): 61 to 91 s each on 4 vCPUs (AMD EPYC), summing to 3.6 min.", "r²SCAN+rVV10 single point, 3 runs (48 atoms, 147 k-points): 2.9 to 4.7 min each on 16 vCPUs (AMD EPYC), summing to 11 min.", "r²SCAN+rVV10 relaxation in a fixed cell, 6 runs (48 atoms, 16 k-points): from 43 s (4 steps) to 92 s (6 steps) on 16 vCPUs (AMD EPYC), summing to 6.6 min.", "Together these used 5.0 vCPU-hours.", "Its runs, timed or not, include those on the perfect crystal, but not any shared ones behind its elements' energies and its competing phases."]}}